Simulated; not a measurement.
{"formula": "Ba6PtRu2O12Cl2", "space_group": "P-3m1", "property": "surface energy and band edges", "of": {"face": "(0 0 0 1)", "termination": "Cl, with Ba at 0.88 Å beneath it as cut"}, "method": {"name": "r²SCAN on a slab, with HSE06 for the band edges that are marked so", "program": "dft", "known_error": "Magnets with a gap are untested, and on ten faces of other crystals ionisation energies were on average 0.8 eV too low in r²SCAN and 0.4 eV off in HSE06, and up to 1.7 and 1.1 too low."}, "notes": ["The slab was started in the crystal's magnetic order, and no other was tried at the face.", "The moments are sizes, for each element's outermost atoms, however deep those lie. Each is within a sphere whose radius is about 0.4 of its atom's shortest bond, so a change in that bond at the face changes the value by that alone.", "The cut breaks 6.8 Ba–Cl (3.23 Å) bonds per nm², for the two new faces together.", "The slab's atoms weren't shaken in DFT, so any distortion that orders the orbitals at the face may have been missed. In our tests with a U on six faces whose ions have a choice of orbitals, shaking lowered two surface energies, by 12 and 23%.", "The slab is bare and stoichiometric. A learned potential (PET-OMat) chose its cut and starting positions, from which r²SCAN relaxed it, with its middle held. A reconstruction may have been missed.", "The values leave out spin–orbit coupling.", "The remaining notes are on the crystal's structure and ground state.", "The magnetic orders were compared without spin–orbit coupling, which is strong on Ru, and can change which is lowest.", "r²SCAN can choose the wrong magnetic order, or give one to a crystal that really has none."], "caution": "The crystal's structure or ground state is in some doubt; see the notes after the results.", "values": {"surface_energy_J_per_m2": 0.18, "ionisation_energy_eV": 4.47, "electron_affinity_eV": 3.08, "ionisation_energy_hse06_eV": 5.36, "electron_affinity_hse06_eV": 2.73, "gap_at_face_eV": 1.39, "tensile_surface_stress_averaged_over_directions_N_per_m": 0.4, "outer_atoms_move_out_from_slab_middle_A": {"Cl": -0.03}, "moment_within_spheres_of_topmost_atoms_μB": {"Ru": 1.42}, "their_moment_within_spheres_in_the_crystal_μB": {"Ru": 1.42}}, "structure": {"cell": {"a": 5.825, "c": 15.143}, "sites": [["Ba", "2d", "1/3", "2/3", 0.081], ["Ba", "2d", "1/3", "2/3", 0.3644], ["Ba", "2d", "1/3", "2/3", 0.7863], ["Pt", "1a", 0, 0, 0], ["Ru", "2c", 0, 0, 0.1816], ["O", "6i", 0.1517, 0.8483, 0.9133], ["O", "6i", 0.1609, 0.8391, 0.2424], ["Cl", "2d", "1/3", "2/3", 0.5775]], "relaxed_in": "r²SCAN", "starting_structure": "a measured one from the Crystallography Open Database", "slab": {"atoms": 92, "thickness_A": 30.3, "surface_cell": {"a": 5.83, "b": 10.09, "gamma": 90.0}}}, "ground_state": {"method": "r²SCAN", "program": "dft", "energy_above_hull_meV_per_atom": 1, "magnetic_order": "antiferromagnetic"}, "notes_on_the_results": {"notes": ["The remaining notes are on the crystal's structure and ground state.", "A non-collinear magnetic order, of which none was calculated, is likely to be lower.", "Without a U, the gap in r²SCAN of a compound with moments on an open d shell can be several times too narrow."]}, "run_times": {"this_property": ["The learned potential PET-OMat, first guess at the structure, which DFT may not use (46 atoms): 13 s on 4 vCPUs (AMD EPYC).", "The learned potential PET-OMat, screening and relaxations of candidate slabs, 5 runs: from 8 s (at most 96 atoms) to 16 min (at most 200 atoms, 7 faces) on 16 vCPUs, summing to 31 min.", "r²SCAN relaxation in a fixed cell, 6 runs (spin-polarised, cell with vacuum): from 22 s (46 atoms, 6 k-points, 5 steps) to 7.7 min (138 atoms, 2 k-points, 8 steps) on 16 vCPUs, summing to 16 min.", "r²SCAN single point, 12 runs (spin-polarised): from 12 s (46 atoms, 6 k-points, cell with vacuum) to 5.1 min (138 atoms, 8 k-points, cell with vacuum) on 16 vCPUs (AMD EPYC), summing to 16 min.", "r²SCAN single point with band energies, 4 runs (spin-polarised): from 14 s (46 atoms, 10 k-points, bands at 1 k-point) to 11 min (138 atoms, 8 k-points, bands at 18 k-points, cell with vacuum) on 16 vCPUs (AMD EPYC), summing to 23 min.", "HSE06 single point with band energies (46 atoms, 10 k-points, bands at 3 k-points, spin-polarised): 1.9 min on 32 vCPUs (Intel Xeon).", "HSE06 single point, 3 runs (spin-polarised, cell with vacuum): from 2.5 min (46 atoms, 6 k-points) to 8.7 min (138 atoms, 2 k-points) on 16 vCPUs (AMD EPYC), summing to 17 min.", "Together these used 29 vCPU-hours.", "These runs were for 3 cuts of its faces together."]}}